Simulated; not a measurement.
{"formula": "CrSb", "space_group": "P6_3/mmc", "property": "phonon spectrum", "method": {"name": "harmonic phonons by finite displacements in r²SCAN", "program": "The DFT code for the forces and phonopy 4.13 for the interpolation, with our own scripts for the force constants and sums", "known_error": "In our tests on crystals that r²SCAN makes magnetic metals, the highest optical frequency at Γ, without any longitudinal shift, was typically 4% from the measured one and at worst 19% (12 crystals), but it gave a stable ferromagnet (hcp Co) a large imaginary mode in two programs."}, "notes": ["The force constants are from frozen waves at 8 distinct wavevectors, on a superlattice that is at least 11 Å across.", "The electrons are smeared by 0.15 eV, which weakens any anomaly that comes from the Fermi surface.", "The sums over the modes are given whether or not the crystal survives to each temperature, and leave out anharmonicity, thermal expansion, the electrons' part and the spins' part.", "The k-points can move a metal's low modes far: in our tests a denser mesh raised one by half in one metal, and made a large imaginary one real in another.", "An instability that the Fermi surface causes between the calculated wavevectors could be missed, as could a weak one to a uniform strain.", "The Debye temperature is that of a Debye spectrum with the same mean frequency, and can lie far from the usual one, which rests on the sound waves.", "The dispersion's lines are in the reciprocal axes of the conventional cell, and run from Γ up to the wave that doubles the primitive cell. A point with * is interpolated, which is least sure for the lowest branches, and can make a real mode imaginary.", "The values leave out spin–orbit coupling.", "The remaining notes are on the crystal's structure and ground state.", "r²SCAN can give a metal moments that are too large, or that the real one lacks, and can choose the wrong order.", "r²SCAN's large moments on Cr made several metals' volumes over 5% too large in our tests."], "caution": "The crystal's structure or ground state is in some doubt; see the notes after the results.", "values": {"has_imaginary_modes": false, "highest_frequency_cm-1": 248, "optical_frequencies_at_gamma_cm-1": [116, 132, 132, 191, 202, 202, 237, 243, 243], "frequencies_at_zone_boundary_cm-1": {"M": [81, 83, 113, 119, 134, 140, 174, 201, 220, 227, 237, 248], "A": [92, 92, 92, 92, 101, 101, 219, 219, 225, 225, 225, 225], "L": [94, 94, 98, 98, 127, 127, 218, 218, 225, 225, 227, 227]}, "dispersion_cm-1": {"(ζ, 0, 0)": {"ζ = 0": [0, 0, 0, 116, 132, 132, 191, 202, 202, 237, 243, 243], "ζ = 1/8*": [27, 36, 50, 115, 133, 134, 191, 202, 206, 237, 240, 242], "ζ = 1/4": [55, 69, 95, 109, 131, 137, 188, 203, 215, 231, 240, 241], "ζ = 3/8*": [75, 85, 107, 121, 130, 136, 179, 202, 223, 224, 238, 246], "ζ = 1/2": [81, 83, 113, 119, 134, 140, 174, 201, 220, 227, 237, 248]}, "(ζ, ζ, 0)": {"ζ = 0": [0, 0, 0, 116, 132, 132, 191, 202, 202, 237, 243, 243], "ζ = 1/6*": [66, 77, 104, 105, 127, 138, 184, 205, 216, 229, 237, 243], "ζ = 1/4": [87, 90, 96, 115, 124, 139, 173, 210, 221, 225, 233, 247], "ζ = 1/3*": [82, 82, 108, 117, 117, 138, 168, 217, 217, 228, 228, 248], "ζ = 1/2": [81, 83, 113, 119, 134, 140, 174, 201, 220, 227, 237, 248]}, "(0, 0, ζ)": {"ζ = 0": [0, 0, 0, 116, 132, 132, 191, 202, 202, 237, 243, 243], "ζ = 1/8*": [26, 26, 32, 116, 129, 129, 194, 204, 204, 236, 242, 242], "ζ = 1/4*": [50, 50, 61, 114, 121, 121, 201, 210, 210, 233, 238, 238], "ζ = 3/8*": [72, 72, 84, 108, 108, 110, 210, 217, 217, 227, 232, 232], "ζ = 1/2": [92, 92, 92, 92, 101, 101, 219, 219, 225, 225, 225, 225]}}, "density_of_states": {"bin_width_cm-1": 20, "percent_of_modes": [0, 1, 2, 5, 15, 10, 18, 0, 1, 5, 16, 24, 4]}, "mean_frequency_cm-1": 162, "mean_frequency_by_element_cm-1": {"Cr": 202, "Sb": 123}, "debye_temperature_of_the_mean_frequency_K": 311, "widest_gap_cm-1": 28, "branch_groups": [{"branches": 6, "range_cm-1": [0, 140], "kinetic_energy_percent": {"Sb": 86, "Cr": 14}}, {"branches": 6, "range_cm-1": [168, 248], "kinetic_energy_percent": {"Cr": 86, "Sb": 14}}], "zero_point_energy_meV_per_atom": 30.2, "vibrational_free_energy_meV_per_atom": {"50 K": 30, "100 K": 26, "200 K": 7, "298 K": -23, "600 K": -159, "1000 K": -398}, "vibrational_entropy_J_per_K_mol_atoms": {"50 K": 3.3, "100 K": 11.3, "200 K": 24.8, "298 K": 33.9, "600 K": 50.8, "1000 K": 63.5}, "isochoric_heat_capacity_J_per_K_mol_atoms": {"50 K": 7.2, "100 K": 16.1, "200 K": 22.0, "298 K": 23.6, "600 K": 24.6, "1000 K": 24.8}, "isochoric_specific_heat_at_298_K_J_per_g_K": 0.271, "mean_on_site_force_constant_N_per_m": {"Cr": 132, "Sb": 125}, "rms_displacement_along_one_axis_at_298_K_Å": {"Cr": 0.078, "Sb": 0.079}, "rms_displacement_along_one_axis_at_0_K_Å": {"Cr": 0.043, "Sb": 0.036}, "rms_displacement_by_axis_at_298_K_Å": {"Cr": {"c": 0.076, "perpendicular to c": 0.079}, "Sb": {"c": 0.086, "perpendicular to c": 0.075}}}, "measured": ["Measured: Debye temperature 318 K (single crystal, calorimetric, T^3 term of low-temperature specific heat).", "Measured: heat capacity 12.7 cal/(mol K) (298 K)."], "structure": {"cell": {"a": 4.171, "c": 5.541}, "sites": [["Cr", "2a", 0, 0, 0], ["Sb", "2c", "1/3", "2/3", 0.25]], "relaxed_in": "r²SCAN", "starting_structure": "a measured one from the Crystallography Open Database"}, "ground_state": {"method": "r²SCAN", "program": "dft", "energy_above_hull_meV_per_atom": 0, "magnetic_order": "antiferromagnetic"}, "notes_on_the_results": {"notes": ["The zone's boundary is listed only where a wave doubles the cell. The softest mode there has 85% of its kinetic energy on Sb and 15% on Cr, and moves the atoms mostly along c. Sb moves furthest.", "The forces are those of its calculated antiferromagnetic order at 0 K.", "The remaining notes are on the crystal's structure and ground state.", "Its volume ends 5% larger than in the measured structure from which it began, which is beyond the usual error."]}, "run_times": {"this_property": ["r²SCAN single point (4 atoms, 2,304 k-points, spin-polarised): 39 s on 4 vCPUs (AMD EPYC).", "r²SCAN single point, 18 runs (spin-polarised): from 44 s (4 atoms, 2,304 k-points) to 4.4 min (16 atoms, 576 k-points) on 16 vCPUs (AMD EPYC), summing to 46 min.", "phonopy, phonon spectrum and thermal properties from given force constants (4 atoms): 2 s on 4 vCPUs (AMD EPYC).", "phonopy, phonon density of states from given force constants (4 atoms): 1 s on 4 vCPUs (AMD EPYC).", "phonopy, phonon dispersion from given force constants (4 atoms): 2 s on 4 vCPUs (AMD EPYC).", "Together these used 12 vCPU-hours."]}}